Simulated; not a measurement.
{"formula": "Mg2TiO4", "space_group": "P4_122", "property": "point defect", "of": {"defect": "interstitial O"}, "method": {"name": "HSE06 supercell at one k-point, with the atoms held where r²SCAN left them after a search in PBEsol, and corrected for its size", "program": "VASP 6.6.1, with our DFT code for the band gap and the permittivities, and pydefect 0.10.1 for the correction", "known_error": "This sort of defect wasn't checked systematically, but donors' levels deeper than 0.1 eV were 0.3 eV from measured ones on average, and anion vacancies' 0.5 eV."}, "notes": ["Charges from +2 to −2 were calculated, in a supercell of 112 atoms whose images lie 11.9 Å apart. There, at one mean-value k-point, away from Γ, VASP relaxed 17 defect structures with PBEsol, and then, with r²SCAN, the best at each charge that the defect held. A relaxation stops, often at its first step in the second functional, once it is predicted to gain under 4 meV more in the first or 8 meV in the second, and that gain is counted. One that runs out of steps may have up to 50 meV left. The size correction (after Kumagai and Oba) uses a static permittivity of 13.0 to 18.7 by axis.", "Each charge's spin was chosen in PBEsol, at a k-point that splits degenerate levels, so a higher one may be the true one. Only its likeliest places were calculated, so a lower one may have been missed. Only the nearest neighbours are listed, so longer bonds may be left out.", "In such a compound of Ti, HSE06's gap may be too wide as well as too narrow, and the levels' depths err with it.", "The remaining notes are on the crystal's structure and ground state.", "In a wide-gap oxide of Ti, V, Nb, Ta, Mo or W, the gap in r²SCAN is typically 0 to 15% below the measured edge of absorption, by our tests."], "caution": "Some of these results are doubtful; see the notes after them.", "structure": {"cell": {"a": 5.978, "c": 8.396}, "sites": [["Mg", "4a", 0, 0.2485, 0], ["Mg", "4c", 0.2521, 0.2521, 0.375], ["Ti", "4b", 0.5, 0.2365, 0], ["O", "8d", 0.0266, 0.2627, 0.7523], ["O", "8d", 0.2607, 0.4831, 0.9834]], "relaxed_in": "r²SCAN", "starting_structure": "a calculated one from the Materials Cloud three-dimensional crystals database, as copied in the data set Massive Atomic Diversity"}, "values": {"host_band_gap_eV": 5.23, "stable_charges": [1, 0, -2], "further_charges_may_be_stable": true, "transition_levels": [{"charges": "+1/0", "above_valence_band_eV": 1.41, "below_conduction_band_eV": 3.82}, {"charges": "0/-2", "above_valence_band_eV": 3.64, "below_conduction_band_eV": 1.59}]}, "ground_state": {"method": "r²SCAN", "program": "our DFT code", "energy_above_hull_meV_per_atom": 5, "magnetic_order": "none"}, "notes_on_the_results": {"notes": ["VASP then ran HSE06 on five of the defect's structures and on the perfect cell, with the atoms held. Those are the states that were stable in r²SCAN or might become so, and the hybrid hasn't tested any other charge. The valence-band top is the perfect cell's highest level, moved by r²SCAN's step from its k-point to the true top, and the gap of 5.2 eV is HSE06's by our DFT code.", "The study in r²SCAN has these doubts. At a charge of +2, but for the move of the valence-band top to HSE06's, holes are bound hardly more deeply than in the perfect crystal, if at all, and may lie on the host. So that charge isn't counted. Whether a charge more positive than +1 is stable isn't known, since that turns on an energy that this method can't give. The hybrid ran only on its structures, so a level beside a charge of +2 isn't settled here either.", "As the Fermi level rises through the gap, the defect's charge goes from +1 to 0, then −2. (+1/0) lies 1.41 eV above the valence-band top and 3.82 eV below the conduction-band bottom. (0/−2) lies 3.64 eV above the valence-band top and 1.59 eV below the conduction-band bottom. It takes more than one electron at once (negative U), and there the charge −1 lies 0.19 eV higher.", "Counting from the valence-band top, the study from r²SCAN's energies, in the same gap, has (+2/+1) at 0.37 eV; (+1/0) at 1.35 eV; (0/−2) at 3.58 eV. Not all of that study's levels are settled.", "At a charge of −2, it has 4 Mg at 1.92 to 1.97 Å and 1 O at 2.34 Å, and one O atom has moved 1.1 Å away from it. At a charge of 0, it has 1 O at 1.49 Å, and one O atom has moved 0.8 Å away from it. At a charge of +1, with one unpaired electron and 84% of the atoms' spin on two O, it has 1 O at 1.35 Å.", "At a charge of +2, HSE06 leaves a force of 1.6 eV/Å, net of any in the perfect cell, on an atom of a localised state that misses being stable by 0.27 eV, so that state might gain up to some tenths of an eV by relaxing."]}, "run_times": {"this_property": ["Our DFT code, r²SCAN single point (28 atoms, 36 k-points): 13 s on 4 vCPUs (AMD EPYC).", "Our DFT code, HSE06 single point (28 atoms, 32 k-points): 52 s on 16 vCPUs (AMD EPYC).", "Our DFT code, r²SCAN single point with band energies (28 atoms, 64 k-points, bands at 4 k-points): 22 s on 4 vCPUs (AMD EPYC).", "Our DFT code, r²SCAN DFPT Γ-point phonons, permittivity and Born charges with their ground state (28 atoms, 36 k-points, further k-points of its own for the field's response): 76 s on 16 vCPUs (AMD EPYC).", "pydefect, finite-size charge corrections, 20 runs: 2 to 3 s each on 4 vCPUs, summing to 48 s.", "Its runs, timed or not, include those on the perfect crystal, and the semilocal search for the defect's structures."]}}